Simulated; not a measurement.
{"formula": "KAgYCl5", "space_group": "C2/c", "property": "electric field gradients and quadrupole couplings", "method": {"name": "r²SCAN+rVV10", "program": "dft", "known_error": "In our tests on 74 crystals, 83 quadrupole couplings of various elements lay typically 10% from the measured ones, and within 25% four times in five, though small ones can be far off."}, "notes": ["The gradients are for atoms at rest. Vzz is the tensor's principal value of largest size. A coupling is the size of eQVzz/h, for the isotope's tabulated quadrupole moment Q (Stone, IAEA, INDC(NDS)-0833, 2021). A site's number counts its element's sites in the structure's order.", "The remaining notes are on the crystal's structure and ground state.", "r²SCAN+rVV10 puts Cu's and Ag's filled d levels too high, so such a compound's gap is typically 1 to 2 eV too narrow, and can close."], "caution": "Some of these results are doubtful; see the notes after them.", "structure": {"cell": {"a": 8.294, "b": 12.007, "c": 9.566, "beta": 106.78}, "sites": [["K", "4e", 0, 0.3649, 0.25], ["Ag", "4e", 0, 0.6675, 0.25], ["Y", "4a", 0, 0, 0], ["Cl", "4e", 0, 0.0964, 0.25], ["Cl", "8f", 0.1291, 0.1887, 0.614], ["Cl", "8f", 0.1882, 0.4337, 0.9722]], "relaxed_in": "r²SCAN+rVV10", "starting_structure": "a calculated one from the Alexandria database"}, "values": {"sites": {"K": {"Vzz_1e21_V_per_m2": -2.0, "asymmetry": 0.46, "isotope": "39K", "quadrupole_coupling_size_MHz": 2.91, "highest_NQR_line_MHz": 1.51}, "Ag": {"Vzz_1e21_V_per_m2": 4.41, "asymmetry": 0.78}, "Y": {"Vzz_1e21_V_per_m2": -4.03, "asymmetry": 0.96}, "Cl1": {"Vzz_1e21_V_per_m2": 4.8, "asymmetry": 0.83, "Vzz_axis": "at 26° to its shortest bond (to Y)", "isotope": "35Cl", "quadrupole_coupling_size_MHz": 9.47, "highest_NQR_line_MHz": 5.25}, "Cl2": {"Vzz_1e21_V_per_m2": 5.78, "asymmetry": 0.29, "Vzz_axis": "at 24° to its shortest bond (to Ag)", "isotope": "35Cl", "quadrupole_coupling_size_MHz": 11.4, "highest_NQR_line_MHz": 5.78}, "Cl3": {"Vzz_1e21_V_per_m2": 6.44, "asymmetry": 0.66, "Vzz_axis": "at 14° to its shortest bond (to Ag)", "isotope": "35Cl", "quadrupole_coupling_size_MHz": 12.7, "highest_NQR_line_MHz": 6.81}}}, "ground_state": {"method": "r²SCAN+rVV10", "program": "dft", "energy_above_hull_meV_per_atom": 57, "magnetic_order": "none"}, "notes_on_the_results": {"notes": ["By Löwdin's projections, Cl1's p orbital along the axis of Vzz holds 1.77 electrons, and the two across it 1.87 each on average; Cl2's p orbital along the axis of Vzz holds 1.80 electrons, and the two across it 1.89 each on average; Cl3's p orbital along the axis of Vzz holds 1.80 electrons, and the two across it 1.89 each on average. These counts move charge from anions to cations, so they compare only between sites with like neighbours, and to about 0.03 electron. In our tests an imbalance of under 0.2 electron followed the gradient poorly.", "Where the asymmetry is near 1, Vzz's sign and axis say little."]}, "run_times": {"this_property": ["r²SCAN+rVV10 single point with electric field gradients (16 atoms, 100 k-points): 14 s on 16 vCPUs (Intel Xeon).", "r²SCAN+rVV10 single point (16 atoms, 100 k-points): 24 s on 16 vCPUs (Intel Xeon).", "Together these used 10 vCPU-minutes."]}}